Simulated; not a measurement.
{"film": "amorphous In–Zn oxide (In:Zn = 1:5)", "defect": "an oxygen vacancy", "series": "Oxygen vacancies in amorphous In–Zn oxide (In:Zn = 1:5), from site to site", "method": "Plane-wave PAW DFT in our DFT code, at the one k-point (¼, ¼, ¼) and at the film's own fixed lattice. r²SCAN found the structures, with the middle of a smooth cutoff at 330 eV in the searches and then at 540 eV. HSE06, DD-PBE0 and HISS are single points at those structures, at 510 eV. DD-PBE0 has 1/ε∞ = 0.253 of exact exchange, by the film's calculated ε∞, and HISS is a double range-separated hybrid. An even number of electrons was relaxed without spin, and then tested for a lower magnetic state in r²SCAN, but in the hybrids only at saddles with a narrow gap. \"HSE06, relaxed\" is no single point, but has each structure converged again in HSE06. At each charge DFT relaxed starting structures about the site, and for a full shell that stayed there a learned potential proposed more. The lowest form at the site was taken, which needn't be the lowest in the cell. Where hops were searched, it then settled, step by step, into any lower minimum that it reaches with its electrons kept, either over less than 0.2 eV or, if that minimum is no hop away, by a way no higher than its lowest hop. Values are for the settled form unless they say otherwise. A vacancy lies at that O site of the perfect film which is left over when all O are matched to those by the least movement, so it can move while trapped electrons stay on some of the same metals. An ionised one often settles at another site, and its main level then includes that move. Annealing, which wasn't done, would let an ionised one find lower sites and the glass close up further about it, and so raise its levels. A formation energy has the Fermi level at the conduction edge, counts O from ½O₂ and H from ½H₂ at rest, and has Kumagai and Oba's correction for a charge's images. A level (q/q′) is the Fermi level at which those charges tie. Levels are counted from the same method's conduction edge in the perfect cell, with its atoms at rest, so a negative one is in the gap and a positive one in the band. That edge is at Γ, from a 2×2×2 mesh. Electrons that spread over more than a quarter of the atoms are the band's, and give no value. Atoms' shares and charges, lengths and harmonic wavenumbers are r²SCAN's. A free energy adds the ideal gas and three modes for each atom that comes or goes, and no other change in the film's vibrations or edges. To see whether the glass itself had relaxed, each full shell's form was undone, with any missing O put back in the best of up to 25 holes. A form one hop away wasn't, and may include such a gain. It's the end of one of the lowest few hops, and others may end lower. In, Ga and Zn count as bonded to O within 2.65, 2.35 and 2.5 Å, and to H within 2.45, 2.2 and 2.25. A bond to O is broken or made if it passes that by 0.15 Å on both sides. Coordinates are in Å from the O, the vacant site, the H or the middle of two H.", "film's_making": "The film is modelled by 6 cubic, periodic and stoichiometric cells of 150 atoms, with no surface and no hydrogen of their own. A learned potential cooled each from a melt, at 30 K/ps from 1,900 to 700 K, at no pressure. Most compositions were cooled more slowly, but those like this one then tend to crystallise. 2 more of this film's cells were dropped for beginning to crystallise. r²SCAN relaxed the cells to zero pressure, though a cube keeps a shear stress of about 1 GPa, and aged them: it put a vacancy (neutral, and +2) or a proton at each O, or a hydride beside each metal atom, relaxed, undid that and relaxed again, and kept any form that was over 0.04 eV lower with no O–O or metal–metal bond. A wider search can still find lower ones. A sputtered or ALD film isn't made so, and its structure may differ.", "known_errors": "At 34 sites r²SCAN's search was repeated with twice the effort and another seed. Of their 60 forms, 49 kept their energy within 0.05 eV. Seven came out lower, by up to 0.4 eV (about 30% of r²SCAN's gap), and four higher, by up to 0.75. Forms in five compositions were relaxed again in cells eight times as large, in r²SCAN at the lower cutoff and with no new search. Some bare vacancies then gave their electrons to the band, and fell by 0.4 to 1.5 eV (30% of r²SCAN's gap or more), so the small cell can hold forms that a film wouldn't. They were all three neutral ones whose filled level lay within 0.3 eV of the conduction edge, three of 13 from there to 0.7, and seven of nine at +1 within 0.6, but none of 13 deeper forms. With electrons kept at the defect, 39 levels moved by 0.05 eV (root mean square; 4% of that gap), and 81 formation energies by 0.06, but 20 others, in which more than five atoms move over 0.5 Å, by 0.18 (15%). At the same structures, 16 r²SCAN levels differed in VASP by 0.04 eV, and 40 formation energies by 0.07 (root mean squares; 3 and 5% of the gap). From each method's conduction edge, 29 levels lay on average 0.57 eV higher in r²SCAN than in the RPA with G₀W₀'s edge, and 0.40 higher in HSE06 (19 and 14% of G₀W₀'s gap). DD-PBE0's and HISS's differed from the RPA's by 2 and 5% of it (root mean squares), though their gaps are 17% wider. Where the ionised vacancy barely stays at its site, how far it settles depends on the search. ", "lab_check": "We found no measured thermodynamic level or formation energy of this defect in an amorphous film, so those and their trends with composition are unchecked. In crystalline ZnO, each method makes the vacancy deep, with no stable +1 charge, as is observed. Its filled level's depth there was 32% (1.0 eV) less than its absorption peak's energy in HSE06, which misses our bar of 0.8 eV, and 9 to 11% less in DD-PBE0 and HISS. With no bar set, 53 neutral vacancies' filled levels in amorphous InGaZnO₄ were compared with the mean optical depths of states in two sorts of transistor, which were put down to vacancies only by comparison with DFT. On average HSE06's were 17 and 31% too shallow, DD-PBE0's 36 and 13% too deep, and HISS's within 15%. HSE06's gap of amorphous InGaZnO₄ is 21% under measured ones, and DD-PBE0's and HISS's are 8 to 9% over.", "cell": {"atoms": "In12 Zn60 O78", "side_Å": 12.18, "film's_density_g/cm³": 5.92}, "site": "cell 5, site 81 (Zn4), an O that was chosen at random, apart from its cell's others", "that_O_in_the_perfect_film": {"its_metals_(and_how_many_O_each_has)": "Zn at 1.95 Å (4 O), Zn at 1.99 Å (4 O), Zn at 1.99 Å (4 O), Zn at 2.05 Å (5 O)", "Bader_charge_e": -1.28, "electron's_potential_energy_over_the_mean_at_O_eV": 0.14, "atoms_within_3.5_Å_xyz": "O 0.00 0.00 0.00; Zn 1.11 1.14 -1.12; Zn -0.20 0.23 1.97; Zn -0.36 -1.93 -0.37; Zn -1.87 0.77 -0.35; O -2.25 0.15 1.69; O -1.79 -0.13 -2.20; O 0.68 2.01 1.95; O -0.06 -2.54 1.50; O 0.16 -2.18 -2.26; O 2.77 0.24 -1.62; Zn 0.02 3.17 0.55; Zn 1.83 -2.15 1.57; Zn 2.04 -1.62 -1.91; O -1.71 2.75 -0.26; Zn -0.10 -0.47 -3.27; O 0.52 1.52 -3.00; O -2.30 -2.49 -0.31; Zn 2.53 1.32 2.01"}, "cell's_gap_eV": {"r²SCAN": 1.04, "HSE06": 2.18, "DD-PBE0": 2.9, "HISS": 3.08, "HSE06, relaxed": 2.22}, "calculated_static_permittivity_in_the_correction": 12.1, "charges": [{"charge": "+2", "starting_structures": "30, of which 2 went to another place or bonding", "has_settled_at_another_O_site": {"its_metals_(and_how_many_O_each_has)": "Zn at 1.95 Å (4 O), Zn at 1.99 Å (4 O), Zn at 2.02 Å (4 O), Zn at 2.06 Å (4 O)", "Bader_charge_e": -1.28, "electron's_potential_energy_over_the_mean_at_O_eV": 0.19}, "from_the_chosen_site_Å": 3.22, "film's_change": {"furthest_move": "O by 1.92 Å", "move_over_0.5_Å": "3 O and 9 Zn", "bonds_broken": "1 In–O and 7 Zn–O", "bonds_made": "13 Zn–O"}, "atoms_within_3.5_Å_xyz": "Zn -1.09 1.17 0.59; O -1.59 -0.63 0.81; O 0.78 1.30 1.82; Zn -0.89 -2.21 -0.25; O 0.47 -2.00 -1.54; O -1.99 1.41 -1.20; Zn 1.55 -0.52 2.18; Zn -2.63 -0.58 -1.10; O 2.71 0.60 -1.17; In 2.43 -1.52 -1.05; O 2.41 -1.82 1.09; Zn -1.21 -1.71 2.49; Zn 1.71 2.21 -1.72; Zn -1.08 1.24 -2.87; O -0.33 -3.10 1.37; O -1.29 3.11 0.77; O -1.68 -0.67 -2.95", "formation_energy_eV": {"r²SCAN": 2.3, "HSE06": 2.52, "DD-PBE0": 3.17, "HISS": 3.45, "HSE06, relaxed": 2.55}, "of_which_the_images'_correction_in_r²SCAN_eV": 0.48, "formation_energy_at_the_chosen_site,_before_it_settles_eV": {"r²SCAN": 2.32, "HSE06": 2.53, "DD-PBE0": 3.17, "HISS": 3.42, "HSE06, relaxed": 2.57}}, {"charge": "+1", "starting_structures": "3, of which 3 gave electrons to the conduction band", "no_form": "r²SCAN found none here, and the hybrids weren't tried."}, {"charge": "0", "starting_structures": "32, of which 10 gave electrons to the conduction band", "trapped_electrons": {"of_the_highest_filled_level": "Zn with 3 O has 13% (and gains 0.36 e), Zn with 3 O has 12% (and gains 0.41 e), Zn with 3 O has 7% (and gains 0.19 e), Zn with 4 O has 6% (and gains 0.19 e)", "closest_of_those_metals": "Zn–Zn at 2.82 Å, against 3.09 in the perfect film"}, "film's_change": {"furthest_move": "Zn by 0.33 Å"}, "atoms_within_3.5_Å_xyz": "Zn -0.39 -1.59 -0.35; Zn 0.99 1.05 -1.08; Zn -0.21 0.15 1.91; Zn -1.89 0.80 -0.35; O -2.20 0.16 1.63; O 0.66 1.91 1.90; O -1.80 -0.11 -2.16; O -0.05 -2.45 1.46; O 0.13 -2.14 -2.21; O 2.71 0.25 -1.58; Zn 0.01 3.15 0.54; Zn 2.03 -1.62 -1.87; O -1.73 2.76 -0.27; Zn 1.87 -2.17 1.56; Zn -0.09 -0.48 -3.29; O -2.26 -2.47 -0.33; O 0.49 1.50 -2.99; O 1.34 3.04 -0.87; Zn 2.53 1.28 2.01", "trapped_electrons'_Kohn–Sham_level_eV": {"r²SCAN": -0.25, "HSE06": -0.76, "DD-PBE0": -1.42, "HISS": -1.17, "HSE06, relaxed": -0.82}, "formation_energy_eV": {"r²SCAN": 4.1, "HSE06": 3.89, "DD-PBE0": 3.93, "HISS": 4.46, "HSE06, relaxed": 3.89}}], "level_(+2/0)_from_the_conduction_edge_eV": {"r²SCAN": 0.9, "HSE06": 0.69, "DD-PBE0": 0.38, "HISS": 0.5, "HSE06, relaxed": 0.67}, "stable_charge_at_the_conduction_edge,_before_any_hop": {"r²SCAN": "+2", "HSE06": "+2", "DD-PBE0": "+2", "HISS": "+2", "HSE06, relaxed": "+2"}, "those_methods_agree_on_it": true, "levels_with_every_charge_at_the_chosen_site_eV": {"(+2/0)": {"r²SCAN": 0.89, "HSE06": 0.68, "DD-PBE0": 0.38, "HISS": 0.52, "HSE06, relaxed": 0.66}}, "notes": ["At charge +2, the film doesn't go back once the defect is undone, but in r²SCAN stays 0.08 eV over where it began.", "At charge 0, in r²SCAN, the highest filled level lies over the conduction edge or within 0.3 eV of it, so in a larger cell the band may take its electrons.", "At charge 0, r²SCAN's search found a way under 0.2 eV high on which it gives electrons to the conduction band."], "note_on_the_runs": "A run of rough relaxations has up to four, with the time of all and the steps of the longest.", "run_times": ["rough r²SCAN relaxations of a search, in our DFT code, 26 runs (149 to 150 atoms): 32 to 415 s each on 8 vCPUs (AMD EPYC).", "relaxations with a learned potential, and not DFT, 2 runs (149 atoms): 5 to 6 s each on one shared H100.", "rough r²SCAN relaxations of a search, in our DFT code, 10 runs (149 to 150 atoms): 129 to 698 s each on 4 vCPUs (AMD EPYC, Intel Xeon).", "r²SCAN relaxation and single point, in our DFT code, 5 runs (149 to 150 atoms): 120 to 259 s each on 8 vCPUs (AMD EPYC, Intel Xeon).", "single points in HSE06, DD-PBE0, HISS, with the search for lower states, in our DFT code, 3 runs (149 atoms): 436 to 2,548 s each on 16 vCPUs (AMD EPYC, Intel Xeon).", "HSE06 relaxation and single point, in our DFT code, 3 runs (149 atoms): 240 to 260 s each on 16 vCPUs (AMD EPYC).", "the molecule O₂ in each method, in our DFT code (2 atoms): 44 s on one H200.", "r²SCAN force constants by finite differences, in our DFT code (150 atoms): 401 s on 8 vCPUs (Intel Xeon).", "single points in HSE06, DD-PBE0, HISS, with the search for lower states, in our DFT code (150 atoms): 31 s on one H200.", "HSE06 relaxation and single point, in our DFT code (150 atoms): 16 s on one H200.", "single points in r²SCAN, HSE06, DD-PBE0, HISS, with the search for lower states, in our DFT code (150 atoms): 86 s on one H200.", "single points in HSE06, with the search for lower states, in our DFT code (150 atoms): 28 s on one H200."]}